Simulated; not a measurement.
{"material": "amorphous B₀.₇Dy₀.₃O₁.₅ on 4H-SiC", "family": "amorphous insulators on GaN and silicon carbide", "design": {"channel": "4H-SiC", "host": "B", "guest": "Dy", "share": 0.3, "nitrogen": 0}, "what": "one cell of amorphous B₀.₇Dy₀.₃O₁.₅", "formula": "Dy15B35O75", "method": "Quenched from the melt with the learned potential PET-MAD, which also gave the vibrations, and relaxed with its cell in r²SCAN (our DFT code). The gap with vibrations is from one snapshot, so its difference from the gap at rest is noisy. A gap is at Γ. It passes over one filled level for every 20 anions, and up to as many empty ones that are spread over fewer than ten atoms. The optical permittivity is from r²SCAN in VASP.", "check_against_measurements": {"summary": "Barriers for holes were compared with 18 photoemission values from three groups, mostly of simple oxides on GaN. A change of insulator within one group's values was 0.63 eV off, against 1.03 eV for predicting no change, but among the metal oxides alone it was hardly better than predicting no change. Barriers for electrons failed the same check (1.6 eV off, no better than no change), and oxynitrides, the interface's own dipole and the other properties are unchecked.", "properties": {"barrier for holes": {"bar": "missed, with an error in a change of 0.63 eV, where 0.5 was allowed and predicting no change gives 1.03", "least_change_taken_as_resolved": "0.65 eV"}}, "failed": {"barrier for electrons": "an error in a change of 1.63 eV, against a bar of 0.50 and 1.60 for predicting no change"}}, "known_limit": "Against 12 measured cases on GaN and SiC, ten of this method's conduction edges were within about 0.8 eV, as often high as low. MgO's was about 3 eV too low, and that of an oxide of Al and Ti 1.5 eV too high. So a change in the barrier for electrons between insulators was no better than predicting none. Where our DFT code holds a lanthanide's 4f shell in the core, it uses pslibrary's PAW files with an added f projector. That projector was set by agreement with VASP, so a repeat in VASP isn't wholly independent.", "caveats": ["The learned potential treated Dy as Y. DFT has Dy with its 4f shell in the core, so the edges leave out any 4f levels.", "By our own rule, a cell is partly crystallised if its cations' strongest Bragg peak is over half a perfect crystal's. Glassy ones have 0.15 to 0.4 of it, and some lie between.", "The hybrid's gaps of these glasses can miss those of real films by about 2 eV either way. Silica's is 9.9 eV against a measured 8.9 (Afanas'ev and Stesmans, 2000), and MgO's barriers on GaN are 2.3 eV for holes and 0.1 for electrons, against a measured 1.2 and 2.8 (Supardan and colleagues, 2019)."], "quench_ps": 14.4, "partly_crystallised": false, "density_g_cm3": 4.093, "optical_permittivity_zz": 2.641, "gap_ev": {"r2scan": 5.239, "hse06": 6.348, "dielectric_dependent_pbe0": 8.336, "dielectric_dependent_pbe0_with_vibrations": 7.896}, "cations": {"B": {"anions_around": 2.943, "median_bond_angstrom": 1.37}, "Dy": {"anions_around": 6.8, "median_bond_angstrom": 2.329}}, "largest_force_left_ev_angstrom": 0.045, "structure_from_learned_potential": {"lattice_angstrom": [[11.821, 0.0, 0.0], [0.0, 11.821, 0.0], [0.0, 0.0, 11.821]], "sites_fractional": [["Dy", 0.7979, 0.654, 0.4487], ["O", 0.2229, 0.5655, 0.2636], ["O", 0.0755, 0.4069, 0.3452], ["O", 0.3714, 0.0615, 0.1476], ["O", 0.7016, 0.1782, 0.8591], ["O", 0.7515, 0.2407, 0.6722], ["O", 0.893, 0.9832, 0.6255], ["Dy", 0.6667, 0.6328, 0.7881], ["O", 0.5176, 0.0409, 0.0164], ["O", 0.786, 0.5404, 0.1133], ["O", 0.8434, 0.9931, 0.3241], ["O", 0.4584, 0.2256, 0.4812], ["O", 0.9124, 0.3415, 0.6109], ["O", 0.2336, 0.2832, 0.3746], ["B", 0.9002, 0.0537, 0.7169], ["O", 0.1604, 0.7123, 0.0714], ["B", 0.4, 0.5597, 0.7194], ["B", 0.2107, 0.2612, 0.4878], ["Dy", 0.7936, 0.7426, 0.0966], ["Dy", 0.4998, 0.5903, 0.4864], ["O", 0.0494, 0.4574, 0.1103], ["B", 0.7761, 0.4946, 0.2156], ["Dy", 0.0314, 0.5845, 0.2531], ["B", 0.5822, 0.838, 0.1462], ["B", 0.8893, 0.0336, 0.222], ["Dy", 0.3976, 0.1895, 0.2776], ["B", 0.8754, 0.8666, 0.6339], ["O", 0.2112, 0.3901, 0.0038], ["O", 0.4182, 0.0776, 0.6153], ["B", 0.456, 0.9957, 0.1043], ["B", 0.0361, 0.1478, 0.461], ["B", 0.8788, 0.5916, 0.7064], ["O", 0.4783, 0.889, 0.1481], ["O", 0.8894, 0.8051, 0.5389], ["Dy", 0.7093, 0.0439, 0.0161], ["Dy", 0.5644, 0.3812, 0.0945], ["B", 0.0345, 0.5908, 0.5635], ["O", 0.5195, 0.5548, 0.0619], ["O", 0.3915, 0.8584, 0.7131], ["O", 0.5968, 0.4743, 0.8333], ["B", 0.1465, 0.3939, 0.0974], ["O", 0.1456, 0.9052, 0.1065], ["B", 0.4124, 0.1181, 0.5053], ["O", 0.3526, 0.0622, 0.4288], ["Dy", 0.9139, 0.4897, 0.9654], ["O", 0.8761, 0.0116, 0.8225], ["B", 0.6628, 0.2116, 0.3511], ["O", 0.0438, 0.2043, 0.9096], ["O", 0.8353, 0.0829, 0.1402], ["O", 0.2863, 0.5799, 0.6842], ["B", 0.0711, 0.667, 0.011], ["B", 0.6788, 0.4189, 0.3653], ["O", 0.8514, 0.5863, 0.8187], ["B", 0.5835, 0.6457, 0.0583], ["B", 0.0751, 0.2957, 0.8438], ["O", 0.1469, 0.6158, 0.544], ["O", 0.0492, 0.0318, 0.467], ["O", 0.971, 0.5678, 0.47], ["O", 0.5001, 0.8834, 0.4682], ["B", 0.7384, 0.0062, 0.3777], ["O", 0.1172, 0.2091, 0.5265], ["O", 0.7167, 0.3104, 0.3949], ["B", 0.8445, 0.8973, 0.8381], ["B", 0.1373, 0.7963, 0.1497], ["O", 0.5922, 0.8127, 0.7675], ["O", 0.1811, 0.3239, 0.19], ["O", 0.8782, 0.7287, 0.292], ["O", 0.9341, 0.1627, 0.7012], ["B", 0.326, 0.5611, 0.2872], ["B", 0.684, 0.1853, 0.7448], ["O", 0.6793, 0.2369, 0.0417], ["O", 0.9643, 0.6725, 0.06], ["O", 0.2215, 0.1096, 0.9151], ["O", 0.0861, 0.6084, 0.9156], ["O", 0.6271, 0.7299, 0.4667], ["Dy", 0.9161, 0.3699, 0.4349], ["O", 0.416, 0.2914, 0.1345], ["O", 0.4277, 0.5528, 0.3166], ["B", 0.2541, 0.6316, 0.5812], ["O", 0.3955, 0.4819, 0.8075], ["B", 0.482, 0.1196, 0.7097], ["O", 0.0231, 0.3959, 0.8509], ["O", 0.4916, 0.6099, 0.6777], ["Dy", 0.335, 0.883, 0.5334], ["O", 0.3314, 0.69, 0.5204], ["O", 0.2915, 0.2835, 0.569], ["O", 0.0795, 0.0895, 0.0624], ["Dy", 0.9858, 0.8607, 0.3713], ["O", 0.4779, 0.3402, 0.9238], ["B", 0.4014, 0.3189, 0.5289], ["O", 0.5924, 0.7205, 0.1566], ["O", 0.4368, 0.4217, 0.5329], ["B", 0.1553, 0.3422, 0.2998], ["O", 0.1872, 0.0004, 0.6196], ["O", 0.7978, 0.3526, 0.9239], ["B", 0.8679, 0.2538, 0.6633], ["O", 0.848, 0.8268, 0.7426], ["O", 0.6953, 0.9076, 0.4154], ["O", 0.5798, 0.2207, 0.2763], ["O", 0.1717, 0.2974, 0.7778], ["O", 0.148, 0.8654, 0.4808], ["O", 0.6724, 0.4432, 0.2483], ["O", 0.9605, 0.1967, 0.3975], ["O", 0.6571, 0.6796, 0.9742], ["B", 0.492, 0.8335, 0.7398], ["B", 0.4965, 0.4307, 0.8565], ["O", 0.4158, 0.1483, 0.7963], ["B", 0.1181, 0.1316, 0.9612], ["B", 0.603, 0.8428, 0.4515], ["O", 0.1037, 0.7714, 0.2552], ["B", 0.7305, 0.2672, 0.9426], ["O", 0.7898, 0.6048, 0.6334], ["O", 0.8563, 0.4941, 0.2985], ["O", 0.6659, 0.5013, 0.4407], ["Dy", 0.1937, 0.4814, 0.8445], ["O", 0.6802, 0.8973, 0.1352], ["O", 0.6966, 0.1106, 0.3976], ["Dy", 0.2414, 0.1409, 0.7242], ["Dy", 0.3851, 0.1886, 0.9866], ["B", 0.0786, 0.9956, 0.126], ["O", 0.8091, 0.8716, 0.9425], ["O", 0.0013, 0.9899, 0.2165], ["B", 0.1273, 0.9674, 0.5285], ["O", 0.9926, 0.5904, 0.6716], ["O", 0.5944, 0.1276, 0.6961]]}, "structure_after_r2scan": {"lattice_angstrom": [[12.01, 0.092, 0.102], [0.092, 11.693, -0.022], [0.102, -0.022, 11.603]], "sites_fractional": [["Dy", 0.8041, 0.6562, 0.45], ["O", 0.2304, 0.5601, 0.2465], ["O", 0.085, 0.402, 0.3456], ["O", 0.3774, 0.0638, 0.1452], ["O", 0.6844, 0.2097, 0.8622], ["O", 0.72, 0.3027, 0.6816], ["O", 0.8461, 0.9891, 0.6174], ["Dy", 0.6705, 0.6159, 0.7912], ["O", 0.5291, 0.0591, 0.0165], ["O", 0.8007, 0.5468, 0.1136], ["O", 0.84, 0.9955, 0.3284], ["O", 0.4611, 0.2146, 0.486], ["O", 0.9007, 0.3542, 0.6139], ["O", 0.2313, 0.2649, 0.3745], ["B", 0.8443, 0.062, 0.7103], ["O", 0.1663, 0.7342, 0.0482], ["B", 0.4026, 0.5514, 0.7228], ["B", 0.2146, 0.2506, 0.4923], ["Dy", 0.8076, 0.7469, 0.095], ["Dy", 0.5045, 0.5849, 0.4828], ["O", 0.0617, 0.4475, 0.1048], ["B", 0.787, 0.497, 0.2151], ["Dy", 0.0387, 0.5817, 0.2502], ["B", 0.596, 0.8469, 0.1402], ["B", 0.8805, 0.0425, 0.2249], ["Dy", 0.4044, 0.1784, 0.2883], ["B", 0.8695, 0.8729, 0.6291], ["O", 0.2152, 0.3542, 0.9996], ["O", 0.4165, 0.0773, 0.6325], ["B", 0.4672, 0.0045, 0.098], ["B", 0.042, 0.1385, 0.477], ["B", 0.8853, 0.5987, 0.7093], ["O", 0.4916, 0.8952, 0.1385], ["O", 0.8948, 0.8102, 0.5336], ["Dy", 0.7137, 0.0649, 0.0106], ["Dy", 0.5537, 0.3811, 0.1218], ["B", 0.0403, 0.5887, 0.563], ["O", 0.5353, 0.5583, 0.0708], ["O", 0.402, 0.8446, 0.707], ["O", 0.5943, 0.4593, 0.8378], ["B", 0.147, 0.3696, 0.0947], ["O", 0.1455, 0.9235, 0.1063], ["B", 0.4119, 0.1105, 0.5181], ["O", 0.3511, 0.0537, 0.4435], ["Dy", 0.9249, 0.4914, 0.9658], ["O", 0.8236, 0.0171, 0.8199], ["B", 0.6632, 0.2144, 0.3483], ["O", 0.0484, 0.1721, 0.8528], ["O", 0.8252, 0.1008, 0.1498], ["O", 0.2911, 0.566, 0.6841], ["B", 0.0823, 0.6692, 0.0049], ["B", 0.6912, 0.4175, 0.3673], ["O", 0.8576, 0.5914, 0.8236], ["B", 0.5989, 0.6484, 0.0626], ["B", 0.0762, 0.2841, 0.8198], ["O", 0.1531, 0.6023, 0.5443], ["O", 0.0422, 0.0213, 0.4916], ["O", 0.9783, 0.5686, 0.4676], ["O", 0.4969, 0.8709, 0.4537], ["B", 0.733, 0.0033, 0.3779], ["O", 0.1269, 0.1947, 0.5397], ["O", 0.728, 0.3052, 0.3912], ["B", 0.846, 0.8983, 0.839], ["B", 0.1402, 0.8085, 0.1381], ["O", 0.5991, 0.7977, 0.7627], ["O", 0.1701, 0.2947, 0.1873], ["O", 0.8847, 0.7307, 0.2891], ["O", 0.8698, 0.172, 0.6951], ["B", 0.3296, 0.5528, 0.2767], ["B", 0.6596, 0.2326, 0.7505], ["O", 0.6841, 0.2602, 0.0515], ["O", 0.9812, 0.6662, 0.0647], ["O", 0.2177, 0.1015, 0.9227], ["O", 0.0977, 0.6008, 0.9125], ["O", 0.6312, 0.7237, 0.4717], ["Dy", 0.9244, 0.3683, 0.4348], ["O", 0.3986, 0.3007, 0.1608], ["O", 0.4287, 0.543, 0.3113], ["B", 0.2585, 0.6175, 0.5799], ["O", 0.3963, 0.4811, 0.8194], ["B", 0.4707, 0.1408, 0.722], ["O", 0.0281, 0.3805, 0.8566], ["O", 0.4933, 0.5988, 0.6781], ["Dy", 0.3354, 0.8699, 0.5303], ["O", 0.3338, 0.6769, 0.5173], ["O", 0.2951, 0.2818, 0.5674], ["O", 0.0483, 0.0881, 0.0379], ["Dy", 0.9884, 0.8639, 0.3659], ["O", 0.4701, 0.3475, 0.9503], ["B", 0.404, 0.3131, 0.5277], ["O", 0.6092, 0.7288, 0.1587], ["O", 0.4409, 0.4159, 0.5277], ["B", 0.1553, 0.3245, 0.2998], ["O", 0.1901, 0.9776, 0.6288], ["O", 0.8037, 0.3658, 0.9232], ["B", 0.8325, 0.2811, 0.6649], ["O", 0.8705, 0.8314, 0.7419], ["O", 0.6929, 0.9023, 0.4142], ["O", 0.579, 0.2382, 0.2779], ["O", 0.1729, 0.2978, 0.7562], ["O", 0.1524, 0.8589, 0.471], ["O", 0.6853, 0.448, 0.2497], ["O", 0.9749, 0.1926, 0.4075], ["O", 0.6702, 0.6786, 0.9735], ["B", 0.5005, 0.8189, 0.7342], ["B", 0.4938, 0.4284, 0.8717], ["O", 0.4011, 0.167, 0.8088], ["B", 0.1075, 0.1184, 0.9411], ["B", 0.6023, 0.8351, 0.4476], ["O", 0.1052, 0.7723, 0.242], ["B", 0.7272, 0.2913, 0.9466], ["O", 0.7974, 0.6117, 0.6368], ["O", 0.8662, 0.4929, 0.2987], ["O", 0.6758, 0.4975, 0.4472], ["Dy", 0.1989, 0.4671, 0.8437], ["O", 0.6905, 0.9071, 0.1248], ["O", 0.6804, 0.1057, 0.3897], ["Dy", 0.2367, 0.1267, 0.7307], ["Dy", 0.3601, 0.2075, 0.0025], ["B", 0.0648, 0.0041, 0.1166], ["O", 0.8407, 0.8666, 0.9484], ["O", 0.9911, 0.997, 0.2109], ["B", 0.1287, 0.9525, 0.536], ["O", 0.9974, 0.594, 0.6728], ["O", 0.5761, 0.1712, 0.6995]]}, "run_times": ["r²SCAN and HSE06 on the channel's crystal in our DFT code (8 atoms): 8 s on 16 vCPUs (Intel Xeon).", "melt, quench and vibrations of the glass with PET-MAD, 6 runs (125 atoms): 1,876 to 4,051 s each on 4 vCPUs (AMD EPYC, Intel Xeon).", "r²SCAN relaxation of the glass in our DFT code, 6 runs (125 atoms): 214 to 1,326 s each on 16 vCPUs (AMD EPYC, Intel Xeon).", "levels of the glass in our DFT code, once with HSE06 and twice with dielectric-dependent PBE0, 6 runs (125 atoms): 291 to 507 s each on 16 vCPUs (AMD EPYC, Intel Xeon).", "melt and quench of the insulator on the channel with PET-MAD, 10 runs (290 atoms): 1,054 to 2,074 s each on 16 vCPUs (AMD EPYC, Intel Xeon).", "r²SCAN relaxation of the stack in our DFT code, 10 runs (386 atoms): 244 to 635 s each on 16 vCPUs (AMD EPYC, Intel Xeon)."]}